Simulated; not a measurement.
{"formula": "ZnGeN2", "space_group": "Pna2_1", "property": "point defect", "of": {"defect": "Cr on Zn's site"}, "method": {"name": "HSE06 supercell at one k-point, with the atoms held where r²SCAN left them after a search in PBEsol, and corrected for its size", "program": "VASP 6.6.1, with our DFT code for the band gap and the permittivities, and pydefect 0.10.1 for the correction", "known_error": "Twelve levels of V to Ni in five semiconductors, none an oxide or halide, lay 0.2 eV too near the valence band on average and up to 0.75."}, "notes": ["Charges from +4 to −2 were calculated, in a supercell of 64 atoms whose images lie 9.9 Å apart. There, at one k-point, VASP relaxed 33 defect structures with PBEsol, and then, with r²SCAN, the best at each charge that the defect held. A relaxation stops, often at its first step in the second functional, once it is predicted to gain under 4 meV more in the first or 8 meV in the second, and that gain is counted. One that runs out of steps may have up to 50 meV left. The size correction (after Kumagai and Oba) uses a static permittivity of 9.6 to 10.5 by axis.", "Where Cr has a partly filled d or f shell, its levels are less sure, since its structures and spins are r²SCAN's, and a hybrid too can misplace such a shell.", "Only the nearest neighbours are listed, so longer bonds may be left out.", "The remaining notes are on the crystal's structure and ground state.", "The gap in r²SCAN is typically 20 to 30% too narrow, by our tests."], "caution": "Some of these results are doubtful; see the notes after them.", "structure": {"cell": {"a": 5.447, "b": 6.425, "c": 5.187}, "sites": [["Zn", "4a", 0.0837, 0.1245, 0], ["Ge", "4a", 0.0766, 0.6254, 0.0009], ["N", "4a", 0.0661, 0.61, 0.3596], ["N", "4a", 0.0979, 0.1403, 0.393]], "relaxed_in": "r²SCAN", "starting_structure": "a measured one from the Crystallography Open Database"}, "values": {"host_band_gap_eV": 3.25, "stable_charges": [2, 1, 0], "transition_levels": [{"charges": "+2/+1", "above_valence_band_eV": 0.86, "below_conduction_band_eV": 2.39}, {"charges": "+1/0", "above_valence_band_eV": 2.1, "below_conduction_band_eV": 1.15}]}, "ground_state": {"method": "r²SCAN", "program": "our DFT code", "energy_above_hull_meV_per_atom": 0, "magnetic_order": "none"}, "notes_on_the_results": {"notes": ["VASP then ran HSE06 on five of the defect's structures and on the perfect cell, with the atoms held. Those are the states that were stable in r²SCAN or might become so, and the hybrid hasn't tested any other charge. The valence-band top is the perfect cell's highest level, moved by r²SCAN's step from its k-point to the true top, and the gap of 3.3 eV is HSE06's by our DFT code.", "As the Fermi level rises through the gap, the defect's charge goes from +2 to +1, then 0. (+2/+1) lies 0.86 eV above the valence-band top and 2.39 eV below the conduction-band bottom. (+1/0) lies 2.10 eV above the valence-band top and 1.15 eV below the conduction-band bottom. No negative state was found to be stable in the gap.", "Counting from the valence-band top, the study from r²SCAN's energies, in the same gap, has (+2/+1) at 1.27 eV; (+1/0) at 2.40 eV.", "At a charge of +2, with two unpaired electrons and 87% of the atoms' spin on one Cr, it has 4 N at 1.90 Å, where Zn had 4 N at 2.04 Å. At a charge of +1, with three unpaired electrons and 93% of the atoms' spin on one Cr, it has 4 N at 1.98 Å, where Zn had 4 N at 2.04 Å. At a charge of 0, with four unpaired electrons and 94% of the atoms' spin on one Cr, it has 4 N at 2.02 to 2.14 Å, where Zn had 4 N at 2.04 Å.", "HSE06 often makes so wide a gap too narrow, by a few tenths of an eV or, in the widest, by over 2 eV, so levels may lie further from one edge or both than is given, and one just inside the true gap may be missed."]}, "run_times": {"this_property": ["Our DFT code, r²SCAN single point (16 atoms, 54 k-points): 8 s on 4 vCPUs (AMD EPYC).", "Our DFT code, HSE06 single point (16 atoms, 54 k-points): 57 s on 16 vCPUs (Intel Xeon).", "Our DFT code, r²SCAN single point with band energies (16 atoms, 108 k-points, bands at 4 k-points): 30 s on 4 vCPUs (Intel Xeon).", "Our DFT code, r²SCAN DFPT Γ-point phonons, permittivity and Born charges with their ground state (16 atoms, 96 k-points, 800-point k-mesh for the field's response in a reduced basis): 14 min on 16 vCPUs (AMD EPYC).", "pydefect, finite-size charge corrections, 37 runs: 2 to 3 s each on 4 vCPUs, summing to 93 s.", "Its runs, timed or not, include those on the perfect crystal, and the semilocal search for the defect's structures."]}}